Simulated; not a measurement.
{"subject": "Segregation of Nb to the coincidence interface of Mo(110) with N-terminated WC-type TaN(0001)", "series": ["Guests at the coincidence interface of Mo(110) with N-terminated WC-type TaN(0001), in which the guest changes", "Nb at the interfaces of Mo (bcc), in which the other material or the faces that meet changes"], "method": "Plane-wave PAW r²SCAN, at a cutoff of 510 eV, with no spin–orbit coupling, zero-point energy or entropy. The periodic cell has 187 sites and one guest for every 1.05 nm² of the interface, 7.7 Å from its images. Its size is fixed, and its second interface, whose atoms are held, is 12.6 Å away across the Mo. The learned potential PET-MAD proposed forms at the interface from 44 starts. r²SCAN relaxed 8 of those forms, mostly the likeliest to be lowest. The perfect crystal, in a cell of 128 sites, was searched likewise. The starts had the guest both on sites and in holes, and an atom that it replaces goes to the perfect crystal. A guest beside a vacancy wasn't tried, and a large one may lie lower there. Nor was it tried on the sites of the TaN or inside that, where it may lie lower. Relaxations ran to 0.015 eV/Å, looser than the program's default, on 3 k-points with a Gaussian smearing of 0.25 eV. Each energy is a single point on 24 k-points, at a smearing of 0.15 eV, with a search for lower electronic states, extrapolated to no smearing. In those the program solves a few k-points and interpolates to the rest, which isn't its default, and the search's trials take a coarser mesh. The other cells' meshes are about as dense. The other methods are such single points on r²SCAN's lowest structures, scaled to their own volume of Mo: PBEsol (480 eV, lengths × 0.9932) and RPBE (480 eV, lengths × 1.008). Neighbours are an element's atoms up to 1.25 times as far as its nearest. A Bader charge is left out where the program warned that the basins are ill-defined. A segregation energy is a form's energy less that of the guest's lowest form in the perfect crystal, so a negative one means that the interface binds it. Whether the guest would dissolve or precipitate isn't tested.", "known_errors": "In our tests on 6 cases at interfaces, twice the area moved the lowest segregation energy by 0.04 eV on average (8% of the mean size, and at most 0.11 eV), and the change in the work of separation by 0.07 eV on average (8% of the mean size, and at most 0.18 eV). Harder searches on other potentials found a form over 0.05 eV lower, in the bulk or at the interface, in none of 20 random cases, and on the faces in 4 of 20. None of those tests had a compound wire or SiO2. ", "lab_check": "Too few measurements could be compared to pass or fail our segregation energies at interfaces. Against the only one, a loosely measured enthalpy at Al's interface with Al₂O₃, r²SCAN bound the guest too weakly, by 57% of the measured size.", "clean_interface": {"method": "r²SCAN", "surface_cells_of_wire_and_partner": [15, 14], "angle_between_their_shortest_lattice_vectors_deg": 0.4, "wire_strain_percent": 0, "partner_principal_strains_percent": [1.4, -0.7], "wire_thickness_A": 12.6, "partner_thickness_A": 10.1, "wire_atoms_in_a_full_layer": 15, "wire_atoms_added_at_the_interface": -1, "wires_outer_layers": [{"atoms": 14, "spacing_from_the_partners_first_layer_A": 1.42}], "pairs_across_the_interface": {"Mo-N": {"shortest_A": 2.14, "within_2.7_A": {"pairs_per_nm2": 39.9, "mean_A": 2.22}}, "Mo-Ta": {"shortest_A": 2.81, "within_3.89_A": {"pairs_per_nm2": 13.3, "mean_A": 2.83}}}, "work_of_separation_J_m2": 5.68, "parted_face": "The faces keep the interface's own arrangement or number of atoms, so they aren't both perfect.", "work_of_adhesion_against_a_perfect_face_J_m2": 5.22, "work_of_parting_one_layer_within_the_wire_J_m2": 5.94, "found_by": "learned potentials' searches over translations and the number of the wire's atoms, with the lowest forms relaxed in r²SCAN. The orientation and termination were chosen, and the interface was kept sharp."}, "in_the_perfect_crystal": [{"form": "in place of Mo", "r²SCAN": {"site_without_the_guest": {"neighbours": "14 Mo at a mean 2.91 Å", "Voronoi_volume_A3": 15.6}, "guest_to_neighbours_A": {"Mo": [2.75, 2.75, 2.75, 2.75, 2.75, 2.75, 2.75, 2.75, 3.16, 3.16, 3.16, 3.16, 3.16, 3.16]}, "guest_Voronoi_volume_A3": 15.9, "largest_move_of_the_host_A": 0.02, "guest_Bader_charge_e": 0.69}}], "at_the_interface": [{"form": "in place of Mo, 0.7 Å from the plane", "such_places_per_nm2": 0.95, "r²SCAN": {"site_without_the_guest": {"neighbours": "3 N at a mean 2.22 Å, 9 Mo at a mean 2.91 Å and 1 Ta at a mean 2.84 Å", "Voronoi_volume_A3": 13.7}, "guest_to_neighbours_A": {"N": [2.17, 2.22, 2.31], "Mo": [2.66, 2.91, 2.93, 2.94, 2.95, 2.97, 3.03, 3.05, 3.07], "Ta": [2.85]}, "guest_Voronoi_volume_A3": 14.0, "largest_move_of_the_host_A": 0.06, "guest_Bader_charge_e": 1.29, "segregation_energy_eV": -0.68}}, {"form": "in place of Mo, 0.7 Å from the plane", "such_places_per_nm2": 0.95, "r²SCAN": {"site_without_the_guest": {"neighbours": "3 N at a mean 2.21 Å, 9 Mo at a mean 2.93 Å and 1 Ta at a mean 2.82 Å", "Voronoi_volume_A3": 13.8}, "guest_to_neighbours_A": {"N": [2.16, 2.23, 2.29], "Mo": [2.66, 2.85, 2.98, 2.99, 2.99, 3.0, 3.01, 3.03, 3.07], "Ta": [2.84]}, "guest_Voronoi_volume_A3": 14.1, "largest_move_of_the_host_A": 0.09, "guest_Bader_charge_e": 1.29, "segregation_energy_eV": -0.67}}, {"form": "in place of Mo, 0.7 Å from the plane", "such_places_per_nm2": 0.95, "r²SCAN": {"site_without_the_guest": {"neighbours": "3 N at a mean 2.21 Å, 9 Mo at a mean 2.94 Å and 1 Ta at a mean 2.81 Å", "Voronoi_volume_A3": 13.9}, "guest_to_neighbours_A": {"N": [2.16, 2.25, 2.26], "Mo": [2.68, 2.83, 2.88, 2.95, 3.01, 3.04, 3.07, 3.09, 3.18], "Ta": [2.83]}, "guest_Voronoi_volume_A3": 14.3, "largest_move_of_the_host_A": 0.09, "guest_Bader_charge_e": 1.28, "segregation_energy_eV": -0.66}}, {"form": "in place of Mo, 0.7 Å from the plane", "such_places_per_nm2": 0.95, "r²SCAN": {"site_without_the_guest": {"neighbours": "3 N at a mean 2.22 Å, 10 Mo at a mean 2.94 Å and 1 Ta at a mean 2.84 Å", "Voronoi_volume_A3": 13.5}, "guest_to_neighbours_A": {"N": [2.18, 2.22, 2.29], "Mo": [2.67, 2.83, 2.89, 2.91, 2.96, 2.98, 3.0, 3.07, 3.15, 3.25], "Ta": [2.85]}, "guest_Voronoi_volume_A3": 13.9, "largest_move_of_the_host_A": 0.06, "guest_Bader_charge_e": 1.28, "segregation_energy_eV": -0.64}}, {"form": "in place of Mo, 0.7 Å from the plane", "such_places_per_nm2": 0.95, "r²SCAN": {"site_without_the_guest": {"neighbours": "3 N at a mean 2.22 Å, 8 Mo at a mean 2.90 Å and 1 Ta at a mean 2.82 Å", "Voronoi_volume_A3": 14.0}, "guest_to_neighbours_A": {"N": [2.19, 2.23, 2.26], "Mo": [2.69, 2.81, 2.86, 2.9, 3.04, 3.06, 3.07, 3.08, 3.35], "Ta": [2.83]}, "guest_Voronoi_volume_A3": 14.4, "largest_move_of_the_host_A": 0.1, "guest_Bader_charge_e": 1.26, "segregation_energy_eV": -0.62}}, {"form": "in place of Mo, 0.7 Å from the plane", "such_places_per_nm2": 0.95, "r²SCAN": {"site_without_the_guest": {"neighbours": "3 N at a mean 2.22 Å, 8 Mo at a mean 2.90 Å and 1 Ta at a mean 2.82 Å", "Voronoi_volume_A3": 13.9}, "guest_to_neighbours_A": {"N": [2.2, 2.23, 2.26], "Mo": [2.71, 2.79, 2.9, 2.9, 3.01, 3.03, 3.04, 3.09], "Ta": [2.83]}, "guest_Voronoi_volume_A3": 14.4, "largest_move_of_the_host_A": 0.09, "guest_Bader_charge_e": 1.26, "segregation_energy_eV": -0.56}}, {"form": "in place of Mo, 0.7 Å from the plane (the tightest site)", "such_places_per_nm2": 0.95, "r²SCAN": {"site_without_the_guest": {"neighbours": "3 N at a mean 2.22 Å, 10 Mo at a mean 2.95 Å and 1 Ta at a mean 2.83 Å", "Voronoi_volume_A3": 13.5}, "guest_to_neighbours_A": {"N": [2.21, 2.23, 2.24], "Mo": [2.74, 2.75, 2.85, 2.9, 2.91, 2.96, 3.04, 3.07, 3.12, 3.32], "Ta": [2.85]}, "guest_Voronoi_volume_A3": 13.8, "largest_move_of_the_host_A": 0.04, "guest_Bader_charge_e": 1.25, "segregation_energy_eV": -0.54}}, {"form": "in place of Mo, 3.0 Å from the plane (the roomiest site)", "such_places_per_nm2": 0.95, "r²SCAN": {"site_without_the_guest": {"neighbours": "13 Mo at a mean 2.92 Å", "Voronoi_volume_A3": 16.3}, "guest_to_neighbours_A": {"Mo": [2.71, 2.72, 2.74, 2.75, 2.75, 2.77, 2.82, 2.87, 3.15, 3.16, 3.19, 3.26, 3.35]}, "guest_Voronoi_volume_A3": 16.6, "largest_move_of_the_host_A": 0.04, "guest_Bader_charge_e": 0.67, "segregation_energy_eV": 0.07}}], "lowest_form": {"segregation_energy_eV": {"r²SCAN": -0.68, "PBEsol": -0.57, "RPBE": -0.59}, "agreement": "The methods agree on the sign. In r²SCAN, PBEsol and RPBE the interface binds the guest. They span 0.11 eV, or 16% of the largest."}, "cohesion": {"method": "The cell is parted between its two materials by 13 Å of vacuum, with a dipole correction, and relaxed. The change in the work of separation is the guest's energy on the faces less that in its lowest form at the interface (Rice and Wang's measure), so a positive one strengthens it and a negative one embrittles it. This is ideal brittle parting, with no plasticity, and it matters only as far as the guest gathers there. r²SCAN relaxed 12 of the potential's forms on the faces. Some places that would also draw an added Mo atom out of the perfect crystal aren't counted for an added guest. The two materials stay joined at the cell's second interface.", "lab_check": "This sort missed its lab check, of the sign of a guest's effect on adhesion. With the guest in the lowest form that counted on either face, r²SCAN (in some cases r²SCAN+rVV10) had the right sign in 12 of 13 cases where it lowers a measured adhesion, and in 6 of 11 where it raises one (3 of 11 before we found values on oxides' faces unsound, and stopped counting them). With the guest kept on the wire's face those were 9 of 13 and 9 of 11. Most of the measurements are loose, and a bare face can be far more reactive than a real one.", "doubts": ["Some of these results are doubtful; see the notes after them."], "with_the_guest_on_the_face_of_the_wire": {"form": "in place of Mo, in the outermost plane of the face of Mo", "r²SCAN": {"site_without_the_guest": {"neighbours": "9 Mo at a mean 2.86 Å"}, "guest_to_neighbours_A": {"Mo": [2.7, 2.73, 2.73, 2.76, 2.76, 3.11, 3.12, 3.14, 3.22]}, "largest_move_of_the_host_A": 0.04, "guest_Bader_charge_e": 0.5, "change_in_work_function_eV": -0.02, "segregation_energy_eV": -0.22}, "change_in_work_of_separation_eV_per_guest": {"r²SCAN": 0.46, "PBEsol": 0.34, "RPBE": 0.42}}, "with_the_guest_on_the_face_of_the_other_material": {"form": "added, 1.0 Å beyond the outermost plane of the face of TaN", "r²SCAN": {"guest_to_neighbours_A": {"N": [1.91, 1.92, 1.92]}, "largest_move_of_the_host_A": 0.19, "change_in_work_function_eV": -1.68}}, "notes_on_the_results": {"doubts": ["Relaxed again without the guest, the host of the form on the Mo ends in another form, 1.37 eV below the clean parted cell in r²SCAN. The guest's energies there count from that host. If it takes that form only once the guest has gone, they're too high by as much.", "So its faces are metastable, and the value of a guest that disturbs them is unsure by up to about 1.5 eV."]}}, "structure": {"about": "The lowest form at the interface, relaxed in r²SCAN, in Å, from the guest outwards. The interface is normal to z.", "cell": [[0.0, 7.718, 0.0], [-13.643, 0.0, 0.0], [0.611, 1.803, 22.695]], "atoms": "Nb 0.00 0.00 0.00; N 1.30 -0.96 1.45; N -1.67 -0.40 1.41; N 0.32 1.78 1.43; Mo 1.00 1.01 -2.24; Ta -0.03 0.16 2.85; Mo -0.85 -1.57 -2.29; Mo -1.94 -2.20 0.02; Mo 1.00 -2.77 0.00; Mo -0.98 2.78 0.03; Mo 2.95 -0.38 0.02; Mo -2.92 0.78 0.02; Mo 1.98 2.31 0.02; Mo -1.74 0.95 -2.35; Mo 1.90 -1.61 -2.20; N -0.66 -3.19 1.42; N 3.25 1.30 1.46; N -2.66 2.41 1.43; Ta 0.95 -2.58 2.84; Ta -1.99 -2.02 2.84; Ta 2.90 -0.35 2.86; Ta -2.96 0.75 2.84; Ta 1.92 2.39 2.85; Ta -1.01 2.92 2.84; Mo 0.06 3.60 -2.23; Mo 3.75 0.87 -2.19; Mo 0.07 -0.37 -4.51; N 1.28 -0.91 4.29; N 2.28 -3.69 1.46; Mo -3.59 -1.74 -2.27; N -1.66 -0.36 4.28; N -3.64 -2.51 1.45; N 0.30 1.84 4.28; N 4.22 -1.42 1.46; N -4.61 0.27 1.46; Mo -2.67 3.45 -2.31; Mo 3.89 -3.08 0.03; Mo 2.83 3.49 -2.19; Mo -4.90 -1.34 0.04; Mo -4.49 0.80 -2.26; Mo -0.84 2.21 -4.52; Mo 4.87 1.94 0.03; Mo 2.79 -0.38 -4.44; Mo -2.66 -0.39 -4.54; Mo 1.88 2.20 -4.45; Mo -3.91 3.59 0.04; N -0.68 -3.12 4.28; Mo 4.66 -1.74 -2.21; Mo 0.97 -2.94 -4.47; N 3.23 1.31 4.31; N -2.63 2.40 4.28; Mo -1.75 -2.95 -4.51; Ta -0.03 0.19 5.72; Ta 3.87 -3.09 2.87; Ta -4.92 -1.42 2.86; Mo 5.83 -0.77 0.04; Ta 4.84 1.89 2.88; Ta -3.94 3.53 2.86; Mo -5.88 1.44 0.04; N -3.61 -2.55 4.29; Mo -3.57 2.17 -4.54; N 4.20 -1.44 4.32; N -4.58 0.22 4.31; N 2.25 4.06 4.30; Ta 0.95 -2.56 5.73; N 6.14 0.83 1.46; Ta -1.98 -2.02 5.72; Ta 2.89 -0.34 5.75; N 5.18 3.57 1.46; Ta -2.95 0.74 5.72; Mo 3.70 -2.97 -4.44; Ta -1.00 2.95 5.72; Ta 1.92 2.41 5.74; N -5.58 3.04 1.46; Ta 5.81 -0.86 2.88; Ta -5.89 1.35 2.87; Mo -5.40 3.36 -2.28; Mo 4.61 2.17 -4.45; Mo 0.97 0.91 -6.70; Mo 5.55 3.37 -2.23; Mo 6.45 0.79 -2.26; Mo -6.30 -1.79 -2.28; N -6.54 -1.92 1.46; Mo -0.84 -1.65 -6.74; Mo -5.38 -0.41 -4.49; Mo -4.47 -2.98 -4.51; Mo -1.75 0.93 -6.75; Mo 5.52 -0.42 -4.45; Mo 1.88 -1.68 -6.68; N 1.27 -0.89 7.17; N -1.64 -0.37 7.14; N 0.29 1.85 7.16; N 6.14 0.78 4.33; Ta 3.87 -3.09 5.77; N 5.17 3.53 4.33; N -5.56 2.98 4.32; Mo 6.79 -3.51 0.04; Mo 3.69 0.88 -6.64; Ta -4.91 -1.45 5.75; Ta 4.84 1.87 5.78; Ta -3.93 3.51 5.74; Mo -3.56 -1.63 -6.74; N -0.68 -3.12 7.15; Mo 0.06 -4.23 -6.72; N -2.62 2.39 7.15; N 3.21 1.34 7.20; Mo -6.29 2.15 -4.48; N -6.53 -1.98 4.32; Mo -4.47 0.93 -6.74; Ta 6.79 -3.61 2.88; Ta 5.81 -0.88 5.78; Mo 4.62 -1.70 -6.64; Ta -5.88 1.31 5.76; Mo -2.65 -4.21 -6.75; Mo 6.44 -2.99 -4.47; Mo 2.79 -4.26 -6.67; N -3.59 -2.57 7.15; N 4.18 -1.42 7.21; N -4.57 0.20 7.16; N 2.24 4.08 7.18; Ta -0.05 0.19 8.60; Mo 0.08 -0.41 -8.98; Ta 0.92 -2.54 8.60; Ta -1.96 -2.04 8.59; Ta 2.85 -0.29 8.64; Ta -2.92 0.72 8.59; Ta -1.01 2.93 8.60; Ta 1.88 2.45 8.62; Mo 2.78 -0.50 -8.85; Mo -0.81 2.20 -9.00; Mo 6.45 0.88 -6.67; Mo -6.28 -1.68 -6.69; Mo 1.90 2.10 -8.93; Mo -2.63 -0.33 -9.00; N 6.14 0.77 7.22; Mo 1.00 -3.02 -8.97; N -5.55 2.96 7.18; N 5.16 3.53 7.23; Mo -5.38 -4.24 -6.72; Mo -1.73 -2.92 -9.01; Mo 5.53 -4.27 -6.66; Ta 6.79 4.07 5.78; N -6.53 -2.00 7.20; Mo -3.55 2.25 -9.00; Ta 3.84 -3.05 8.67; Ta -4.85 -1.47 8.62; Ta -3.89 3.48 8.62; Mo 3.68 -3.06 -8.87; N 1.21 -0.88 10.02; N -1.63 -0.43 9.99; Ta 4.83 1.90 8.71; N 0.25 1.84 10.01; Mo 4.61 2.12 -8.86; Mo 5.51 -0.42 -8.85; Mo -4.46 -2.90 -8.98; Mo -5.40 -0.33 -8.98; Ta 5.83 -0.89 8.69; Ta -5.84 1.30 8.65; N -2.59 2.33 9.97; N 3.09 1.42 10.02; N -3.53 -2.58 9.91; N -4.49 0.19 9.89; N 4.07 -1.33 10.03; N -0.69 4.56 10.00; N 2.15 4.13 10.02; Mo -6.33 2.22 -8.95; Mo 1.11 0.71 -11.23; Mo 6.42 -2.95 -8.87; Mo -0.71 -1.67 -11.24; Mo -1.65 1.02 -11.25; Mo 2.06 -1.95 -11.20; Mo 3.71 0.57 -11.02; N -5.45 2.96 9.91; Ta 6.81 4.07 8.68; N 6.23 0.76 9.97; Mo -3.55 -1.42 -11.23; N 5.11 3.60 10.09; N -6.41 -2.02 9.91; Mo -4.51 1.07 -11.12; Mo 0.23 -4.35 -11.24; Mo 4.69 -1.82 -11.06; Mo -2.59 -4.04 -11.25; Mo 2.98 -4.61 -11.16; Mo -6.28 -1.58 -11.08; Mo 6.37 0.93 -11.14; Mo -5.36 -4.09 -11.10; Mo 5.63 -4.21 -11.08"}, "run_times": ["relaxations with the learned potential PET-MAD, which propose the guest's sites, 3 runs (128 to 187 atoms): 187 to 253 s each on 16 vCPUs (AMD EPYC, Intel Xeon).", "r²SCAN relaxation, 14 runs (128 to 187 atoms): 151 to 968 s each on 8 vCPUs (AMD EPYC, Intel Xeon).", "r²SCAN single point, with a search for lower electronic states, in the DFT code, 3 runs (128 to 187 atoms): 35 to 198 s each on one H200.", "r²SCAN single point, with a search for lower electronic states, in the DFT code, 9 runs (128 to 187 atoms): 587 to 3,522 s each on 16 vCPUs (AMD EPYC, Intel Xeon).", "PBEsol stresses of the perfect crystal, for its lattice, in the DFT code (1 atoms): 5 s on 16 vCPUs (AMD EPYC).", "PBEsol single point, with a search for lower electronic states, in the DFT code, 3 runs (128 to 187 atoms): 28 to 43 s each on one H200.", "PBEsol single point, with a search for lower electronic states, in the DFT code (128 atoms): 269 s on 16 vCPUs (AMD EPYC).", "RPBE stresses of the perfect crystal, for its lattice, in the DFT code (1 atoms): 4 s on 16 vCPUs (AMD EPYC).", "RPBE single point, with a search for lower electronic states, in the DFT code, 3 runs (128 to 187 atoms): 20 to 50 s each on one H200.", "RPBE single point, with a search for lower electronic states, in the DFT code (128 atoms): 164 s on 16 vCPUs (AMD EPYC).", "PBEsol single point, with a search for lower electronic states, in the DFT code, 5 runs (187 to 188 atoms): 35 to 70 s each on one H100.", "RPBE single point, with a search for lower electronic states, in the DFT code, 5 runs (187 to 188 atoms): 29 to 61 s each on one H100.", "r²SCAN relaxation (187 atoms): 22 s on one H200.", "r²SCAN relaxation, 13 runs (187 to 188 atoms): 22 to 35 s each on one H100.", "r²SCAN relaxation, 3 runs (187 atoms): 763 to 895 s each on 16 vCPUs (AMD EPYC).", "r²SCAN single point, with a search for lower electronic states, in the DFT code, 4 runs (187 to 188 atoms): 215 to 309 s each on one H100."]}